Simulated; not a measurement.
{"formula": "CrS2", "space_group": "R3m", "property": "relaxed structure and formation energy", "method": {"name": "r²SCAN+rVV10", "program": "dft", "known_error": "On layered crystals in our tests, it missed measured formation enthalpies by 0.08 eV per atom and volumes by 1.9% on average. Its competing phases and elements may have used one too. Put on one zero, their energies agreed within 0.13 meV per atom in nine of ten, but about one magnetic run in fifty ended in another state."}, "notes": ["A learned potential took the relaxation's first steps, and DFT finished it. No distortion of lower symmetry was looked for, except any that an order of spins or orbitals brings, so the crystal may be unstable against one.", "The hull is built from a list of measured and predicted phases of these elements, in the same method. Most of those were relaxed by a learned potential and then loosely by DFT, which in a few left the potential's cell as it was.", "In our tests the cohesive energies of 22 transition metals missed by 0.4 eV per atom on average, and a compound carries its elements' errors in proportion.", "A label such as S1 counts that element's sites, in the structure's order.", "The formation energy is relative to antiferromagnetic bcc Cr and orthorhombic S₈.", "Its gap is called direct or indirect in the zone of the magnetic cell, which is 4 times as large as the crystal's primitive cell and folds its bands.", "Without a U, the gap in r²SCAN+rVV10 of a compound with moments on an open d shell can be several times too narrow.", "r²SCAN+rVV10 can choose the wrong magnetic order, or give one to a crystal that really has none."], "caution": "Some of these results are doubtful; see the notes after them.", "structure": {"cell": {"a": 3.111, "c": 18.145}, "sites": [["Cr", "3a", 0, 0, 0], ["S", "3a", 0, 0, 0.2533], ["S", "3a", 0, 0, 0.4134]], "relaxed_in": "r²SCAN+rVV10", "before_relaxation": {"source": "a calculated one from the Alexandria database", "space_group": "R3m", "cell": {"a": 3.044, "c": 20.456}, "sites": [["Cr", "3a", 0, 0, 0], ["S", "3a", 0, 0, 0.2615], ["S", "3a", 0, 0, 0.4051]]}}, "values": {"formation_energy_eV_per_atom": -0.706, "energy_above_hull_meV_per_atom": 177, "cohesive_energy_eV_per_atom": 4.01, "band_gap_eV": 0.68, "gap_is_direct": false, "least_direct_gap_eV": 0.83, "density_g_per_cm3": 3.8, "volume_Å3_per_atom": 16.9, "magnetic_order": "antiferromagnetic", "kind_of_order_is_decided_in_this_method": true, "net_moment_μB_per_formula_unit": 0.0, "dimensions_of_bonding": 2, "is_polar": true, "nearest_neighbours_Å": {"Cr–S": 2.31}, "neighbours": {"Cr": "6 S at 2.31 Å [CrS₆ trigonal prism]", "S1": "3 Cr at 2.31 Å", "S2": "3 Cr at 2.31 Å"}, "shortest_distances_of_other_pairs_Å": {"Cr–Cr": 3.11}, "lowest_mixture_of_other_formulas": [{"formula": "Cr2S3", "space_group": "R-3", "share_of_atoms": 0.833, "formation_energy_eV_per_atom": -1.059, "structure_is_from": "the Materials Project"}, {"formula": "S", "share_of_atoms": 0.167}], "energy_above_that_mixture_meV_per_atom": 177}, "notes_on_the_results": {"notes": ["Through its 6 S, Cr shares edges with 6 Cr.", "The strongest bonds, judged by their lengths, form layers, and the shortest contact between those is S–S at 3.62 Å.", "Another structure of this formula, one from the Materials Project in space group P-3m1, lies 56 meV per atom below the crystal. That structure has a formation energy of −0.762 eV per atom and 17.2 Å³ per atom, and is listed with 3 atoms in its primitive cell. On its own mesh of k-points, that structure's gap is zero in r²SCAN+rVV10 (a full calculation may find another magnetic order, and a gap that differs by about 1 eV).", "A non-collinear magnetic order, of which none was calculated, is likely to be lower.", "In its magnetic order, a distortion strains the crystal by up to 0.4%, which is averaged out in the structure that is given."]}, "run_times": {"relaxation_and_ground_state": ["The learned potential PET-OMat, first guess at the structure, which DFT may not use (3 atoms): 10 s on 4 vCPUs (AMD EPYC).", "r²SCAN+rVV10 single point, 21 runs: from 5 s (3 atoms, 256 k-points, light settings) to 16 s (12 atoms, 64 k-points, spin-polarised, light settings) on 4 vCPUs (AMD EPYC), summing to 3.1 min.", "r²SCAN+rVV10 single point, 5 runs (spin-polarised, light settings): from 7 s (6 atoms, 392 k-points) to 13 s (12 atoms, 200 k-points) on 16 vCPUs, summing to 47 s.", "r²SCAN+rVV10 relaxation, 5 runs (3 atoms): from 5 s (400 k-points, 2 steps) to 16 s (722 k-points, spin-polarised, 9 steps) on 4 vCPUs (AMD EPYC), summing to 45 s.", "r²SCAN+rVV10 relaxation, 4 runs (spin-polarised): from 10 s (6 atoms, 400 k-points, 2 steps) to 18 s (12 atoms, 200 k-points, 2 steps) on 16 vCPUs (AMD EPYC), summing to 58 s.", "r²SCAN+rVV10 single point with band energies, 3 runs (12 atoms, 200 k-points, spin-polarised): from 18 s (bands at 25 k-points) to 33 s (bands at 181 k-points) on 16 vCPUs (AMD EPYC), summing to 74 s.", "Together these used 64 vCPU-minutes."]}}